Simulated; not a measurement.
{"formula": "Rb3Ca2Br6F", "space_group": "I4/mmm", "property": "spin–orbit splittings at the band edges", "method": {"name": "r²SCAN with spin–orbit coupling", "program": "dft", "known_error": "In our tests on 11 semiconductors with no atom heavier than tellurium, r²SCAN's split-off energies were typically 5% under the measured ones (in Carrier and Wei, arXiv:cond-mat/0403409), while its gaps are usually too narrow, and its spin splittings have had only one test against measurement (Sakano et al., arXiv:1205.3005)."}, "notes": ["The bands, and so the gap, were made self-consistent with spin–orbit coupling, with no atom moved.", "The crystal has an inversion, which with time reversal keeps every level twofold, so no band's spins are split.", "Coordinates of k are in the reciprocal axes of the conventional cell.", "The remaining notes are on the crystal's structure and ground state.", "The gap of a halide in r²SCAN+rVV10 is typically 25 to 35% too narrow, by our tests."], "structure": {"cell": {"a": 5.67, "c": 25.769}, "sites": [["Rb", "2a", 0, 0, 0], ["Rb", "4e", 0, 0, 0.1767], ["Ca", "4e", 0, 0, 0.4167], ["Br", "4e", 0, 0, 0.3055], ["Br", "8g", 0, 0.5, 0.0836], ["F", "2b", 0, 0, 0.5]], "relaxed_in": "r²SCAN+rVV10", "starting_structure": "a calculated one, made by putting other elements into a structure from the Materials Project or the Crystallography Open Database and relaxing it with the learned potential PET-OMat"}, "values": {"r²SCAN_gap_without_the_coupling_eV": 4.93, "r²SCAN_gap_with_the_coupling_eV": 4.88, "valence_top_at": "near k = (0.42, 0.42, 1)", "conduction_bottom_at": "Γ", "valence_spin_splitting_meV": 0, "valence_spin_splitting_coefficient_α_eV_Å": 0, "conduction_spin_splitting_meV": 0, "conduction_spin_splitting_coefficient_α_eV_Å": 0}, "ground_state": {"method": "r²SCAN+rVV10", "program": "dft", "energy_above_hull_meV_per_atom": 54, "magnetic_order": "none"}, "notes_on_the_results": {"notes": ["Without the coupling, neither edge is a threefold level that lies clear of the other bands, so no split-off energy is given."]}, "run_times": {"this_property": ["r²SCAN single point, 2 runs (12 atoms): 9 s (25 k-points) and 15 s (100 k-points) on 4 vCPUs (Intel Xeon).", "r²SCAN single point with band energies, 2 runs (12 atoms, 25 k-points): 13 s (bands at 7 k-points) and 38 s (bands at 30 k-points) on 4 vCPUs (Intel Xeon).", "r²SCAN+SOC single point with band energies (12 atoms, 25 k-points, with a search for the band edges over many further k-points): 12 s on 16 vCPUs (Intel Xeon).", "Together these used 8.2 vCPU-minutes."]}}